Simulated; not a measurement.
{"formula": "GdTaO4", "space_group": "Cmc2_1", "property": "altermagnetism and spin splitting", "method": {"name": "r²SCAN", "program": "dft", "known_error": "Its classing of a given order agreed with a second analysis for all 137 antiferromagnets in our tests, and r²SCAN overstated the largest splitting by 40% in the one metal that we set against photoemission (Yang et al., arXiv:2405.12575)."}, "notes": ["These values belong to the calculated collinear order, which may well not be the real one, and another order would have others.", "In the calculated order, spins are opposed in all of the Gd–Gd pairs at 3.85 Å and in none at 3.88 Å. The real crystal's pattern can be another.", "The remaining notes are on the crystal's structure and ground state.", "In a wide-gap oxide of Ti, V, Nb, Ta, Mo or W, the gap in r²SCAN is typically 0 to 15% below the measured edge of absorption, by our tests.", "r²SCAN can choose the wrong magnetic order, or give one to a crystal that really has none."], "caution": "Some of these results are doubtful; see the notes after them.", "values": {"is_altermagnet": true, "largest_spin_moment_within_a_sphere_μB": 6.85, "wave_type": "d", "mean_splitting_in_the_top_1_eV_of_filled_states_eV": 0.017, "mean_splitting_in_the_bottom_1_eV_of_empty_states_eV": 0.006, "largest_splitting_in_those_filled_states_eV": 0.155, "is_clearly_below_other_sorts_of_order": false, "best_other_order_less_best_altermagnet_meV_per_magnetic_atom": 0.0}, "structure": {"cell": {"a": 3.88, "b": 14.958, "c": 5.468}, "sites": [["Gd", "4a", 0, 0.1865, 0], ["Ta", "4a", 0, 0.4152, 0.0564], ["O", "4a", 0, 0.0949, 0.6039], ["O", "4a", 0, 0.2995, 0.2739], ["O", "4a", 0, 0.3341, 0.7835], ["O", "4a", 0, 0.473, 0.398]], "relaxed_in": "r²SCAN", "starting_structure": "a calculated one from the Alexandria database"}, "ground_state": {"method": "r²SCAN", "program": "dft", "energy_above_hull_meV_per_atom": 70, "magnetic_order": "antiferromagnetic"}, "notes_on_the_results": {"notes": ["It is an altermagnet, of d-wave type. No translation or inversion takes one spin's atoms to the other's, but a twofold screw rotation does. So the two spins' bands are split, with a sign that changes across two surfaces through Γ. Of the orders that were searched, the best that isn't an altermagnet lies within 0.5 meV per Gd of it, which is too close to rank. That compares the best order of each sort on the structure and k-points of the search's rougher runs, and so leaves out what each gains by relaxing. The two oppose about the same shares of the near pairs of spins, so a list of orders by those shares may show them as one. An order that alternates from cell to cell is no altermagnet. For each of the 5 distinct ways to double the cell, the one that is most like this order was also run, with no atom moved from this order's own relaxed structure. The lowest of those, which alternates across the (010) planes, lies within 0.5 meV per Gd of it, which is too close to rank. The energy that is given for the best other order counts the lowest of the doubled cells too.", "The splittings leave out spin–orbit coupling, and are between each band and the same band of the other spin at its k-point. A mean splitting is over a mesh of 1,009 k-points that is skewed to keep off the planes where symmetry allows no splitting. The largest splitting found in the top 1 eV of the filled states is 0.15 eV, between −1.06 and −0.90 eV from the valence top, at a point near k = (0.38, 0.52, 0.25). Bands are paired in order of energy, which understates a splitting where they cross. Here k is in the reciprocal axes of the conventional cell.", "The remaining notes are on the crystal's structure and ground state.", "The crystal lies 70 meV per atom above another structure of this formula, one from the Materials Project in space group P2/c."]}, "run_times": {"this_property": ["r²SCAN single point with band energies, 2 runs (12 atoms, 288 k-points, bands at 252 k-points, spin-polarised): 30 to 35 s each on 16 vCPUs (AMD EPYC).", "r²SCAN single point, 6 runs (spin-polarised): from 14 s (12 atoms, 192 k-points) to 42 s (24 atoms, 96 k-points) on 16 vCPUs (AMD EPYC), summing to 2.7 min.", "Together these used 61 vCPU-minutes."]}}